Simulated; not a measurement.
{"formula": "Ca3Cu5Ga6", "space_group": "Pmmn", "property": "relaxed structure and formation energy", "method": {"name": "r²SCAN", "program": "dft", "known_error": "On alloys and other crystals with few anions or none in our tests, it missed measured formation enthalpies by 0.05 eV per atom and volumes by 1.5% on average. Its competing phases and elements may have used any of our builds. Put on one zero, their energies agreed within 0.13 meV per atom in nine of ten, but about one magnetic run in fifty ended in another state."}, "notes": ["A learned potential took the relaxation's first steps, and DFT finished it. No distortion of lower symmetry was looked for, except any that an order of spins or orbitals brings, so the crystal may be unstable against one.", "The hull is built from a list of measured and predicted phases of these elements, in the same method. Most of those were relaxed by a learned potential and then loosely by DFT, which in a few left the potential's cell as it was.", "In our tests the cohesive energies of 22 transition metals missed by 0.4 eV per atom on average, and a compound carries its elements' errors in proportion.", "The states at the Fermi level are averaged over about 0.1 eV.", "A label such as Ca1 counts that element's sites, in the structure's order.", "The formation energy is relative to fcc Ca, fcc Cu and α-Ga.", "Our list of phases has no other structure of this formula, so none was compared."], "structure": {"origin_choice": 2, "cell": {"a": 4.169, "b": 12.431, "c": 9.249}, "sites": [["Ca", "2a", 0.25, 0.25, 0.2389], ["Ca", "4e", 0.25, 0.5543, 0.2577], ["Cu", "2a", 0.25, 0.25, 0.7138], ["Cu", "4e", 0.25, 0.1394, 0.9542], ["Cu", "4e", 0.25, 0.5898, 0.633], ["Ga", "2b", 0.25, 0.75, 0.0699], ["Ga", "2b", 0.25, 0.75, 0.4711], ["Ga", "4e", 0.25, 0.102, 0.5142], ["Ga", "4e", 0.25, 0.5693, 0.9144]], "relaxed_in": "r²SCAN", "before_relaxation": {"source": "a calculated one from the Alexandria database", "space_group": "Pmmn", "origin_choice": 2, "cell": {"a": 4.201, "b": 12.521, "c": 9.428}, "sites": [["Ca", "2a", 0.25, 0.25, 0.2398], ["Ca", "4e", 0.25, 0.5542, 0.257], ["Cu", "2a", 0.25, 0.25, 0.7126], ["Cu", "4e", 0.25, 0.1395, 0.9542], ["Cu", "4e", 0.25, 0.5915, 0.6364], ["Ga", "2b", 0.25, 0.75, 0.0729], ["Ga", "2b", 0.25, 0.75, 0.4702], ["Ga", "4e", 0.25, 0.1007, 0.5154], ["Ga", "4e", 0.25, 0.57, 0.9129]]}}, "values": {"formation_energy_eV_per_atom": -0.347, "energy_above_hull_meV_per_atom": 39, "cohesive_energy_eV_per_atom": 3.4, "band_gap_eV": 0.0, "states_at_fermi_level_per_eV_per_atom": 0.36, "unenhanced_sommerfeld_coefficient_mJ_per_K2_per_mol_of_atoms": 0.85, "density_g_per_cm3": 5.93, "volume_Å3_per_atom": 17.12, "magnetic_order": "none", "dimensions_of_bonding": 3, "is_polar": false, "nearest_neighbours_Å": {"Cu–Ga": 2.49, "Ca–Cu": 2.93}, "neighbours": {"Ca1": "6 Cu (2 at 2.97 and 4 at 3.12 Å) and 10 Ga at 3.14 to 3.54 Å", "Ca2": "6 Cu (2 at 2.93, 2 at 3.05 and 2 at 3.21 Å) and 8 Ga at 2.99 to 3.18 Å", "Cu1": "6 Ga (2 at 2.61, 2 at 2.70 and 2 at 2.89 Å), 2 Cu at 2.61 Å and 4 Ca at 3.21 Å", "Cu2": "5 Ga (2 at 2.51, 2 at 2.57 and 1 at 2.62 Å), 2 Cu at 2.61 and 2.75 Å and 3 Ca (1 at 2.97 and 2 at 3.05 Å)", "Cu3": "5 Ga (3 at 2.49, 1 at 2.62 and 1 at 2.63 Å) and 4 Ca (2 at 2.93 and 2 at 3.12 Å)", "Ga1": "6 Cu (4 at 2.51 and 2 at 2.89 Å), 2 Ga at 2.67 Å and 4 Ca (2 at 2.99 and 2 at 3.54 Å)", "Ga2": "4 Cu (2 at 2.49 and 2 at 2.70 Å), 4 Ga at 2.78 Å and 4 Ca (2 at 3.13 and 2 at 3.40 Å)", "Ga3": "4 Cu (2 at 2.49, 1 at 2.61 and 1 at 2.63 Å), 2 Ga at 2.78 Å and 4 Ca (2 at 3.02, 1 at 3.07 and 1 at 3.14 Å)", "Ga4": "4 Cu (2 at 2.57 and 2 at 2.62 Å), 3 Ga (1 at 2.67 and 2 at 3.13 Å) and 5 Ca (2 at 3.04, 1 at 3.18 and 2 at 3.38 Å)"}, "shortest_distances_of_other_pairs_Å": {"Ca–Ca": 3.79}, "lowest_mixture_of_other_formulas": [{"formula": "CaGa2", "space_group": "P6_3/mmc", "share_of_atoms": 0.643, "formation_energy_eV_per_atom": -0.601, "structure_is_from": "the Materials Project"}, {"formula": "Cu", "share_of_atoms": 0.357}], "energy_above_that_mixture_meV_per_atom": 39}, "notes_on_the_results": {"notes": ["No lower state came from starting with parallel spins."]}, "run_times": {"relaxation_and_ground_state": ["The learned potential PET-MAD, first guess at the structure, which DFT may not use (28 atoms): 8 s on 4 vCPUs (Intel Xeon).", "r²SCAN single point (28 atoms, 20 k-points, spin-polarised): 72 s on 4 vCPUs (Intel Xeon).", "r²SCAN single point, 4 runs (28 atoms): from 16 s (72 k-points, light settings) to 38 s (72 k-points, spin-polarised, light settings) on 16 vCPUs (Intel Xeon), summing to 2.0 min.", "r²SCAN relaxation, 2 runs (28 atoms, 6 steps): 37 s (84 k-points) and 99 s (192 k-points) on 16 vCPUs (Intel Xeon).", "r²SCAN single point with band energies (28 atoms, 120 k-points, bands at 117 k-points): 94 s on 16 vCPUs (Intel Xeon).", "Together these used 99 vCPU-minutes."]}}